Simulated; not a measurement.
{"title": "XeF₂ breaking its Xe–F bond, on bare Si(100), with buckled dimers (p(2×2))", "sort": "an etchant's dissociation", "process": "chemical etching, by neutral molecules or atoms in a vacuum, with no ions, light or solvent", "equation": "the surface + XeF₂(g) → 2 F (each on 1 Si) + Xe (near the surface, with no covalent bond to it)", "notation": "A star marks an atom that is bound to the rest of the solid, a dot a dangling bond, and (g) one molecule or atom in the gas.", "surface": "bare Si(100), with buckled dimers (p(2×2)).", "molecules": ["XeF₂, xenon difluoride"], "series": [{"series": "A molecule breaks one of its bonds on a bare surface (the surface: bare Si(100), with buckled dimers (p(2×2)))", "what_changes": "the etchant", "here": "XeF₂"}, {"series": "A molecule breaks one of its bonds on a bare surface (the etchant: XeF₂)", "what_changes": "the surface and its site", "here": "bare Si(100), with buckled dimers (p(2×2))"}], "method": {"slab": "The slab was cut from the bulk crystal, with 7 atomic layers and an H-capped back. The lowest 2 layers and their H are held. For this record DFT relaxed all but the 32 held atoms of the slab's 72 (Si₅₆H₁₆), in a periodic cell of 10.87 by 10.87 Å at 90° (1.18 nm²) that is 27.5 Å high. The cell's sides and the held atoms' places were set beforehand, with our DFT code, another plane-wave PAW code.", "dft": "Plane-wave PAW DFT in VASP 6.6.1, with a cutoff of 500 eV, a 2×2 mesh of k-points shifted from Γ by 0.5 and 0.5 of a step, Gaussian smearing of 0.01 eV and a dipole correction. Each gas is one molecule in a box, at the same cutoff. The PAW datasets are VASP's F_GW_new, H_GW, Si and Xe_GW, whose projectors are applied in real space on slabs. Structures were converged on r²SCAN+rVV10's own forces, to 0.03 eV/Å unless a doubt says otherwise, by our optimiser, in which a learned potential only chooses the next point. Each energy is then a single point from a fresh start, with its total moment held at a whole number. Where a closed shell on a slab had orbitals that polarise easily, or a narrow gap, a start with opposed moments was tried too, and a triplet if that won, if the gap was narrow or, in r²SCAN+rVV10, if one atom had filled and empty levels close together. A molecule with a small gap was tried at other total moments. Other methods began from r²SCAN+rVV10's moments, and on a slab kept an open shell's total. The lowest state is given, and that search can miss a lower one. The values in HSE06-D3(BJ), rev-vdW-DF2 and RPBE are such single points on r²SCAN+rVV10's structures, and not those methods' own minima or saddles. RPBE has no dispersion term, so can put a state that dispersion binds, as it does a large adsorbed molecule, far too high. Short launches in RPBE start each run, seed its spins, and print the charges of r²SCAN+rVV10's orbitals, which they then hold still. Their energies and forces, of which VASP can warn, aren't used. HSE06's exact exchange is on VASP's coarser grid (PRECFOCK = Fast), which by an estimate puts about 1% of such cases off by 0.02 to 0.05 eV, or over 10% of a small value.", "search": "Paths were searched with the potential PET-MAD (PET-MAD-S 1.6, learned from r²SCAN without spin), with D3(BJ) added. From 2 choices of reacting atoms it relaxed 80 poses with the bonds half made, tried to climb from 16 of them to saddles, and drove the bonds from 10 other starts, and found 10 paths, repeats included. One of the lowest paths was then tried in DFT. A lower path, or another reaction altogether, may exist. Any barrier between the gas and the path's start wasn't searched for in DFT. Beside those counts, a second search from 28 new starts, with another learned potential, offered DFT no further path. The lowest product was sought from poses of the whole gas, and then by 191 relaxations in another learned potential, with the fragments set down at random sites or as in like cases' products. DFT relaxed 4 of the forms that those searches gave. The times that are listed leave out those searches' runs on the potentials.", "zero_point_terms": "They are harmonic, from the vibrations of 7 atoms at and around the reacting bonds, with all the others held. DFT's are from central differences of 0.03 Å, which soften the turning of an X–H, so that a free H₂'s or HF's reads up to about 200i cm⁻¹. "}, "known_errors": ["This sort of step hasn't been checked against measurements. Where 17 saddles from the same search were set against experiments, mostly for small molecules on silicon and metals, r²SCAN+rVV10's energy from the gas was off by 0.38 eV on average (70% of their mean size), and too low in 16. These checks, and any counts of repeated searches, are from calculations in our DFT code, another code. The quickest 26 of 28 steps that were searched afresh in both codes had the same sort of outcome, though in one a search found only a part of the path. Their r²SCAN+rVV10 barriers and other energies differed by a mean 0.018 eV (under 2%), and by at most 0.05 eV but for two reaction energies (0.13 and 0.28 eV), whose searches probably found different products. The other 2 weren't compared.", "In a random 44 steps with a whole barrier, a harder search from another seed moved that by a mean 0.04 eV (3%), and lowered no highest saddle by over 0.05 eV, but in two it found only a barrier 0.3 or 0.5 eV (5 or 48%) higher. Of eight with a partial or stray path, it lowered one by 1.05 eV (75% of those barriers' mean). Of 11 with no barrier, it gave a saddle in one. ", "Energies are electronic ones, extrapolated to no smearing, with no zero-point, thermal or entropy terms and no spin–orbit coupling. They hold for this slab and coverage, and the slab's size wasn't varied for this case."], "doubts": ["The p(2×2) buckling stands in for the real face's closely related c(4×2)."], "reacting_bonds": {"mechanism_searched": "One Xe–F bond parts. The halves were drawn towards open atoms of the surface, but are free to end anywhere, or to part further.", "site_and_mechanism": "with only F drawn to Si", "bonds_to_break": ["F74–Xe73"], "pairs_that_the_search_drew_together": ["Si50–F74"]}, "outcome": "No barrier was found along this path. DFT followed it downhill to the reacted state. It starts 0.08 eV below the reactants apart, with the gas's nearest atom 3.6 Å from one of the surface's. The lowest product found with no other bond of the gas parted is F (on 1 Si) + XeF (on 1 Si).", "values": [{"quantity": "barrier from the path's start to its end", "definition": "No saddle was found, in r²SCAN+rVV10. The other methods didn't test that.", "eV": {"r²SCAN+rVV10": 0.0}}, {"quantity": "reaction energy", "definition": "The energy of the path's end less that of the reactants apart. It's negative where the step releases energy. The product is the minimum in which this path ends, and may not be the lowest.", "eV": {"r²SCAN+rVV10": -8.44, "HSE06-D3(BJ)": -8.41, "rev-vdW-DF2": -7.58, "RPBE": -7.12}, "agreement": "The slab's 3 methods with dispersion agree on the sign, and span 0.86 eV, or 10% of r²SCAN+rVV10's value. RPBE, without dispersion, has the same sign as r²SCAN+rVV10.", "zero_point_term_to_add_eV": {"r²SCAN+rVV10": 0.04}}, {"quantity": "reaction energy to the lowest product found, with no further reaction", "definition": "The energy of the same bond's splitting, to the lowest product of a separate search over sites and conformers, which a learned potential proposed and DFT relaxed. No path to that product was calculated. This case's series take this value. In it Xe73 is bonded to F75 and Si53; F74 is bonded to Si50. The path's own product is lower, but has reacted further.", "eV": {"r²SCAN+rVV10": -4.51, "HSE06-D3(BJ)": -4.5, "rev-vdW-DF2": -4.17, "RPBE": -3.75}, "agreement": "The slab's 3 methods with dispersion agree on the sign, and span 0.34 eV, or 8% of r²SCAN+rVV10's value. RPBE, without dispersion, has the same sign as r²SCAN+rVV10."}], "states": {"about": "All of these are r²SCAN+rVV10's, unless a key names another method. An atom's number is its place in the cell, and a bonded neighbour is any atom within about 1.3 times the sum of the covalent radii, which at a saddle can be a mere contact. Energies count from the surface before the step, with any arriving gas far away. An atom's moment is that within its Voronoi cell. A slab's gap and edges are those of the whole thin slab at its k-points, surface states and underside included, so they aren't the material's own. Those points omit Γ, so they can overstate even the slab's gap, and serve only to compare states. Where a molecule has no bound empty level, its LUMO is a state of its box. The dipole is the whole cell's, and is positive where its positive end is on top. Bader's charges are left out where their basins were doubtful, and on a slab with covalent bonds between like atoms, where their signs can mislead. Hirshfeld's are on another scale, and are usually several times smaller. ", "in_order": [{"state": "the surface before the step", "is": "a minimum", "bonded_neighbours_Å": {"Si50": "Si53 2.34, Si42 2.38, Si41 2.38"}, "hirshfeld_charges_e": {"Si50": -0.08}, "gap_eV": {"r²SCAN+rVV10": 0.44, "HSE06-D3(BJ)": 0.8}, "band_edges_from_the_vacuum_eV": {"r²SCAN+rVV10": {"highest_filled": -5.35, "lowest_empty": -4.9}, "HSE06-D3(BJ)": {"highest_filled": -5.5, "lowest_empty": -4.7}}, "dipole_e_Å": -0.22}, {"state": "the arriving gas", "is": "a molecule of XeF₂", "lengths_Å": {"F74–Xe73": 2.0}, "bonded_neighbours_Å": {"Xe73": "F75 2.00, F74 2.00", "F74": "Xe73 2.00"}, "hirshfeld_charges_e": {"Xe73": 0.55, "F74": -0.28}, "homo_lumo_gap_eV": {"r²SCAN+rVV10": 4.63, "HSE06-D3(BJ)": 5.95}}, {"state": "the path's start", "is": "no minimum, but the point from which DFT's free relaxation began, as the potential's search placed it", "energy_eV": -0.08, "lengths_Å": {"F74–Xe73": 2.01, "Si50–F74": 3.62}}, {"state": "the path's end", "is": "a minimum", "energy_eV": -8.44, "lengths_Å": {"F74–Xe73": 5.05, "Si50–F74": 4.75}, "bonded_neighbours_Å": {"Si50": "Si53 2.32, Si41 2.37, Si42 2.38", "Xe73": "none", "F74": "Si51 1.61"}, "hirshfeld_charges_e": {"Si50": -0.08, "Xe73": 0.13, "F74": -0.2}, "moments_muB": {"cell": 0.0, "Si55": 0.61, "Si56": -0.61}, "gap_eV": {"r²SCAN+rVV10": 0.63, "HSE06-D3(BJ)": 0.97}, "dipole_e_Å": -0.23, "other_bonds_since_the_reactants": "Si51–F74 and Si54–F75 formed, and Xe73–F75 parted"}]}, "structures": {"about": "Positions in Å of the reacting groups and the atoms that hold them, with the vacuum along +z. The minima and saddles are r²SCAN+rVV10's. The slab is periodic in its plane, so two bonded atoms may be printed a cell apart.", "the path's start": "Si41 4.22 6.79 13.75; Si42 6.80 9.38 13.75; Si50 5.88 7.71 15.17; Si51 2.02 11.57 14.49; Si53 7.45 6.14 14.47; Si54 10.42 8.60 15.21; Xe73 5.37 7.42 19.92; F74 4.94 8.77 18.50; F75 5.80 6.08 21.35", "the path's end": "Si41 4.22 6.79 13.74; Si42 6.81 9.39 13.74; Si50 5.86 7.73 15.17; Si51 2.24 11.38 14.91; Si53 7.39 6.13 14.47; Si54 10.33 8.70 14.91; Xe73 2.32 6.04 17.45; F74 2.62 10.98 16.43; F75 -0.17 8.27 16.43"}, "run_times": ["search for the step's paths with the learned potential PET-MAD and D3(BJ) (75 atoms): 1,336 s on 16 vCPUs (AMD EPYC).", "starts for a second search with the learned potential PET-MAD and D3(BJ) (75 atoms): 297 s on 8 vCPUs (AMD EPYC).", "searches for saddles and their ends with a learned potential, and not DFT (75 atoms): 28 s on one shared H100.", "r²SCAN+rVV10 relaxation in VASP, with the learned potential PET-MAD choosing the steps, 5 runs (72 to 75 atoms): 232 to 1,025 s each on 32 vCPUs (AMD EPYC, Intel Xeon).", "r²SCAN+rVV10 single point in VASP, after a rough start in RPBE, 9 runs (72 to 75 atoms): 677 to 2,261 s each on 32 vCPUs (AMD EPYC, Intel Xeon).", "r²SCAN+rVV10 relaxation of a molecule in VASP, with the learned potential PET-MAD choosing the steps (3 atoms): 250 s on 8 vCPUs (AMD EPYC).", "r²SCAN+rVV10 single point of a molecule in VASP, after a rough start in RPBE (3 atoms): 128 s on 8 vCPUs (AMD EPYC).", "r²SCAN+rVV10 search for saddles and their ends in VASP, with the learned potential PET-MAD choosing the steps, 2 runs (75 atoms): 3,818 to 15,972 s each on 32 vCPUs (AMD EPYC, Intel Xeon).", "rev-vdW-DF2 single point in VASP, after a rough start in RPBE, 2 runs (72 to 75 atoms): 583 to 1,016 s each on 16 vCPUs (AMD EPYC, Intel Xeon).", "RPBE single point in VASP, after a rough start in RPBE, 2 runs (72 to 75 atoms): 371 to 641 s each on 16 vCPUs (AMD EPYC, Intel Xeon).", "HSE06-D3(BJ) single point in VASP, after a rough start in RPBE, 3 runs (72 to 75 atoms): 1,006 to 5,322 s each on 32 vCPUs (AMD EPYC, Intel Xeon).", "rev-vdW-DF2 single point of a molecule in VASP, after a rough start in RPBE (3 atoms): 49 s on 8 vCPUs (AMD EPYC).", "RPBE single point of a molecule in VASP, after a rough start in RPBE (3 atoms): 28 s on 8 vCPUs (AMD EPYC).", "HSE06-D3(BJ) single point of a molecule in VASP, after a rough start in RPBE (3 atoms): 43 s on 8 vCPUs (AMD EPYC).", "rev-vdW-DF2 single point in VASP, after a rough start in RPBE (75 atoms): 230 s on 32 vCPUs (AMD EPYC).", "RPBE single point in VASP, after a rough start in RPBE (75 atoms): 213 s on 32 vCPUs (Intel Xeon).", "r²SCAN+rVV10 force constants by finite differences in VASP, 2 runs (72 to 75 atoms): 2,164 to 6,225 s each on 32 vCPUs (AMD EPYC, Intel Xeon).", "r²SCAN+rVV10 force constants by finite differences in VASP (3 atoms): 507 s on 8 vCPUs (AMD EPYC)."]}